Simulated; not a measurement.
{"formula": "MgAg4Ga", "space_group": "P4/mmm", "property": "relaxed structure and formation energy", "method": {"name": "r²SCAN", "program": "dft", "known_error": "On alloys and other crystals with few anions or none in our tests, it missed measured formation enthalpies by 0.05 eV per atom and volumes by 1.5% on average. Its competing phases and elements may have used any of our builds. Put on one zero, their energies agreed within 0.13 meV per atom in nine of ten, but about one magnetic run in fifty ended in another state."}, "notes": ["DFT took every step of the relaxation. No distortion of lower symmetry was looked for, except any that an order of spins or orbitals brings, so the crystal may be unstable against one.", "The hull is built from a list of measured and predicted phases of these elements, in the same method. Most of those were relaxed by a learned potential and then loosely by DFT, which in a few left the potential's cell as it was.", "In our tests the cohesive energies of 22 transition metals missed by 0.4 eV per atom on average, and a compound carries its elements' errors in proportion.", "The states at the Fermi level are averaged over about 0.1 eV.", "A label such as Ag1 counts that element's sites, in the structure's order.", "The formation energy is relative to hcp Mg, fcc Ag and α-Ga.", "Our list of phases has no other structure of this formula, so none was compared."], "caution": "Some of these results are doubtful; see the notes after them.", "structure": {"cell": {"a": 3.06, "c": 11.124}, "sites": [["Mg", "1a", 0, 0, 0], ["Ag", "2g", 0, 0, 0.3401], ["Ag", "2h", 0.5, 0.5, 0.1675], ["Ga", "1d", 0.5, 0.5, 0.5]], "relaxed_in": "r²SCAN", "before_relaxation": {"source": "a calculated one from the Alexandria database", "space_group": "P4/mmm", "cell": {"a": 3.137, "c": 10.9}, "sites": [["Mg", "1a", 0, 0, 0], ["Ag", "2g", 0, 0, 0.3397], ["Ag", "2h", 0.5, 0.5, 0.1655], ["Ga", "1d", 0.5, 0.5, 0.5]]}}, "values": {"formation_energy_eV_per_atom": -0.037, "energy_above_hull_meV_per_atom": 54, "cohesive_energy_eV_per_atom": 2.71, "band_gap_eV": 0.0, "states_at_fermi_level_per_eV_per_atom": 0.24, "unenhanced_sommerfeld_coefficient_mJ_per_K2_per_mol_of_atoms": 0.57, "density_g_per_cm3": 8.38, "volume_Å3_per_atom": 17.36, "magnetic_order": "none", "dimensions_of_bonding": 3, "is_polar": false, "nearest_neighbours_Å": {"Ag–Ga": 2.8, "Mg–Ag": 2.86}, "neighbours": {"Mg": "8 Ag at 2.86 Å and 4 Mg at 3.06 Å [cuboctahedron]", "Ag1": "4 Ga at 2.80 Å and 8 Ag (4 at 2.89 and 4 at 3.06 Å) [cuboctahedron]", "Ag2": "4 Mg at 2.86 Å and 8 Ag (4 at 2.89 and 4 at 3.06 Å) [cuboctahedron]", "Ga": "8 Ag at 2.80 Å and 4 Ga at 3.06 Å [cuboctahedron]"}, "lowest_mixture_of_other_formulas": [{"formula": "MgAg3", "space_group": "Cmcm", "share_of_atoms": 0.525, "formation_energy_eV_per_atom": -0.13, "structure_is_by_analogy": true}, {"formula": "Ag7Ga2", "space_group": "P-62m", "share_of_atoms": 0.351, "formation_energy_eV_per_atom": -0.014, "structure_is_by_analogy": true}, {"formula": "Mg2Ga5", "space_group": "I4/mmm", "share_of_atoms": 0.124, "formation_energy_eV_per_atom": -0.137, "structure_is_from": "the Materials Project"}], "energy_above_that_mixture_meV_per_atom": 54, "lower_form_from_a_second_start": {"space_group": "P4/mmm", "cell": {"a": 3.342, "c": 9.299}, "sites": [["Mg", "1a", 0, 0, 0], ["Ag", "2g", 0, 0, 0.3403], ["Ag", "2h", 0.5, 0.5, 0.1672], ["Ga", "1d", 0.5, 0.5, 0.5]]}}, "notes_on_the_results": {"notes": ["Started from a learned potential's guess instead, DFT relaxes the crystal into another form, with space group P4/mmm and 17.31 Å³ per atom, which is 15 meV per atom lower, and which the energy above the hull doesn't count.", "Neighbours in that form: Mg has 10 Ag (8 at 2.83 and 2 at 3.16 Å). Ag1 has 4 Ga at 2.79 Å, 5 Ag (4 at 2.86 and 1 at 2.97 Å) and 1 Mg at 3.16 Å. Ag2 has 4 Mg at 2.83 Å, 9 Ag (4 at 2.86, 1 at 3.11 and 4 at 3.34 Å) and 1 Ga at 3.09 Å. Ga has 10 Ag (8 at 2.79 and 2 at 3.09 Å). The shortest Mg–Mg distance is 3.34 Å and Ga–Ga 3.34 Å.", "The other values and the later notes are of the crystal, and not of that form.", "No lower state came from starting with parallel spins."]}, "run_times": {"relaxation_and_ground_state": ["The learned potential PET-MAD, first guess at the structure, which DFT may not use (6 atoms): 13 s on 4 vCPUs (AMD EPYC).", "r²SCAN single point, 10 runs (6 atoms): from 6 s (100 k-points, spin-polarised) to 12 s (864 k-points) on 4 vCPUs (AMD EPYC), summing to 93 s.", "r²SCAN relaxation, 3 runs (6 atoms): from 10 s (144 k-points, 5 steps) to 18 s (392 k-points, 8 steps) on 4 vCPUs (AMD EPYC), summing to 45 s.", "r²SCAN relaxation (6 atoms, 864 k-points, 8 steps): 12 s on 16 vCPUs (AMD EPYC).", "r²SCAN single point with band energies (6 atoms, 486 k-points, bands at 207 k-points): 14 s on 4 vCPUs (AMD EPYC).", "Together these used 14 vCPU-minutes."]}}